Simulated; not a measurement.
{"formula": "Be2Si2As3P", "space_group": "C2", "property": "relaxed structure and formation energy", "method": {"name": "r²SCAN", "program": "dft", "known_error": "On compounds other than oxides and halides in our tests, it missed measured formation enthalpies by 0.06 eV per atom and volumes by 1.6% on average. Its competing phases and elements may have used one too. Put on one zero, their energies agreed within 0.13 meV per atom in nine of ten, but about one magnetic run in fifty ended in another state."}, "notes": ["A learned potential took the relaxation's first steps, and DFT finished it. No distortion of lower symmetry was looked for, except any that an order of spins or orbitals brings, so the crystal may be unstable against one.", "The hull is built from a list of measured and predicted phases of these elements, in the same method. Most of those were relaxed by a learned potential and then loosely by DFT, which in a few left the potential's cell as it was.", "A label such as As1 counts that element's sites, in the structure's order.", "The formation energy is relative to hcp Be, diamond Si, black As (not its usual form) and black P (measured enthalpies usually start from red P or else from white P, which lies higher).", "Our list of phases has no other structure of this formula, so none was compared.", "The gap in r²SCAN is typically 20 to 30% too narrow, by our tests."], "values": {"formation_energy_eV_per_atom": -0.332, "energy_above_hull_meV_per_atom": 4, "cohesive_energy_eV_per_atom": 3.95, "band_gap_eV": 1.26, "gap_is_direct": false, "least_direct_gap_eV": 1.33, "density_g_per_cm3": 3.73, "volume_Å3_per_atom": 18.34, "magnetic_order": "none", "dimensions_of_bonding": 3, "is_polar": true, "nearest_neighbours_Å": {"Be–P": 2.18, "Be–As": 2.25, "Si–P": 2.27}, "neighbours": {"Be": "1 P at 2.18 Å and 3 As (2 at 2.25 and 1 at 2.26 Å) [BePAs₃ tetrahedron, angles 106 to 113°]", "Si": "1 P at 2.27 Å and 3 As (2 at 2.35 and 1 at 2.36 Å) [SiPAs₃ tetrahedron]", "As1": "2 Be at 2.26 Å and 2 Si at 2.36 Å", "As2": "2 Be at 2.25 Å and 2 Si at 2.35 Å", "P": "2 Be at 2.18 Å and 2 Si at 2.27 Å"}, "shortest_distances_of_other_pairs_Å": {"Be–Be": 3.62, "Be–Si": 3.63, "Si–Si": 3.65}, "lowest_mixture_of_other_formulas": [{"formula": "BeSiAs2", "space_group": "I-42d", "share_of_atoms": 0.75, "formation_energy_eV_per_atom": -0.296, "structure_is_from": "the Materials Project"}, {"formula": "BeSiP2", "space_group": "I-42d", "share_of_atoms": 0.25, "formation_energy_eV_per_atom": -0.453, "structure_is_from": "the Materials Project"}], "energy_above_that_mixture_meV_per_atom": 4}, "structure": {"cell": {"a": 11.766, "b": 5.283, "c": 5.275, "beta": 116.52}, "sites": [["Be", "4c", 0.1219, 0, 0.8638], ["Si", "4c", 0.1232, 0.5138, 0.379], ["As", "2a", 0, 0.2419, 0], ["As", "4c", 0.25, 0.2577, 0.7682], ["P", "2b", 0, 0.7697, 0.5]], "relaxed_in": "r²SCAN", "before_relaxation": {"source": "a calculated one from the Open Quantum Materials Database", "space_group": "C2", "cell": {"a": 11.839, "b": 5.311, "c": 5.302, "beta": 116.43}, "sites": [["Be", "4c", 0.1216, 0, 0.862], ["Si", "4c", 0.123, 0.5151, 0.3791], ["As", "2a", 0, 0.2382, 0], ["As", "4c", 0.2499, 0.2588, 0.7726], ["P", "2b", 0, 0.7735, 0.5]]}}, "notes_on_the_results": {"notes": ["Through its 3 As and 1 P, Be shares corners with 4 Be (Be–P/As–Be 111 to 114°) and 8 Si. Through its 3 As and 1 P, Si shares corners with 8 Be and 4 Si (Si–P/As–Si 105 to 107°).", "The relaxed crystal is itself among the listed phases, one from OQMD.", "No moments survive from a start with parallel spins.", "The band gap is indirect, from Γ to the zone-boundary point k = (1, 0, 0). The least direct gap lies at Γ. Here k is in the reciprocal axes of the conventional cell."]}, "run_times": {"relaxation_and_ground_state": ["r²SCAN single point, 2 runs (8 atoms): 14 s (60 k-points, spin-polarised) and 16 s (245 k-points) on 4 vCPUs (AMD EPYC).", "r²SCAN relaxation (8 atoms, 60 k-points, 5 steps): 12 s on 4 vCPUs (AMD EPYC).", "r²SCAN single point with band energies, 2 runs (8 atoms, 60 k-points): 9 s (bands at 10 k-points) and 19 s (bands at 133 k-points) on 4 vCPUs (AMD EPYC).", "Together these used 4.7 vCPU-minutes."]}}